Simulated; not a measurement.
{"formula": "C17H16BrNO3S", "space_group": "P-1", "property": "effective masses", "method": {"name": "r²SCAN+rVV10 without spin–orbit coupling or phonons, as the bare bands' conductivity masses, averaged over each edge's carriers at 300 K", "program": "The DFT code and BoltzTraP2 26.3.1"}, "notes": ["A carrier's mass is the harmonic mean over directions.", "The distance to the next band is the least at one k-point, among the states within 0.1 eV of the edge.", "A density-of-states mass gives the effective density of states at 300 K, and can lie under the conductivity mass where a band isn't parabolic.", "Values are capped at 50 mₑ. A heavier mass is only rough, and the interpolation's noise can make it far too light.", "Coordinates of k are in the reciprocal axes of the conventional cell.", "The remaining notes are on the crystal's structure and ground state.", "In a crystal of molecules, the gap in r²SCAN+rVV10 was typically 35 to 45% narrower than by G₀W₀ in our tests."], "structure": {"cell": {"a": 8.066, "b": 8.732, "c": 12.279, "alpha": 96.3, "beta": 90.48, "gamma": 116.67}, "sites": [["C", "2i", 0.0281, 0.3161, 0.1535], ["C", "2i", 0.0326, 0.4777, 0.1752], ["C", "2i", 0.0632, 0.961, 0.2761], ["C", "2i", 0.1214, 0.2097, 0.4018], ["C", "2i", 0.1353, 0.2846, 0.0739], ["C", "2i", 0.142, 0.3699, 0.4491], ["C", "2i", 0.1476, 0.6095, 0.1173], ["C", "2i", 0.169, 0.9576, 0.3812], ["C", "2i", 0.2055, 0.1233, 0.451], ["C", "2i", 0.2508, 0.4188, 0.0179], ["C", "2i", 0.248, 0.4425, 0.5486], ["C", "2i", 0.26, 0.5834, 0.0393], ["C", "2i", 0.3091, 0.194, 0.5499], ["C", "2i", 0.3284, 0.3538, 0.5976], ["C", "2i", 0.346, 0.9553, 0.3378], ["C", "2i", 0.3706, 0.0453, 0.2357], ["C", "2i", 0.387, 0.7294, 0.9804], ["H", "2i", 0.0564, 0.502, 0.7653], ["H", "2i", 0.0661, 0.1541, 0.7504], ["H", "2i", 0.0785, 0.4382, 0.4108], ["H", "2i", 0.0872, 0.8452, 0.4226], ["H", "2i", 0.129, 0.1576, 0.0567], ["H", "2i", 0.1471, 0.734, 0.1309], ["H", "2i", 0.2668, 0.5673, 0.5873], ["H", "2i", 0.3326, 0.3943, 0.955], ["H", "2i", 0.3369, 0.8265, 0.9793], ["H", "2i", 0.3247, 0.8227, 0.3163], ["H", "2i", 0.3726, 0.127, 0.5898], ["H", "2i", 0.3997, 0.6838, 0.8961], ["H", "2i", 0.4389, 0.1859, 0.2559], ["H", "2i", 0.4456, 0.0083, 0.1734], ["H", "2i", 0.4649, 0.0238, 0.3972], ["H", "2i", 0.5266, 0.794, 0.0216], ["O", "2i", 0.1838, 0.9874, 0.1901], ["O", "2i", 0.2151, 0.0073, 0.8486], ["O", "2i", 0.2179, 0.7869, 0.7019], ["N", "2i", 0.0212, 0.1081, 0.3049], ["S", "2i", 0.1171, 0.8517, 0.7738], ["Br", "2i", 0.471, 0.4504, 0.7337]], "relaxed_in": "r²SCAN+rVV10", "starting_structure": "a measured one from the Crystallography Open Database"}, "values": {"electron_mass_mₑ": 28, "electron_masses_by_direction_mₑ": {"at 13° from b": 15, "at 16° from the normal to the ab plane": 33, "at 14° from the normal to the bc plane": "over 50"}, "electron_density_of_states_mass_mₑ": 12, "effective_density_of_conduction_states_at_300_K_per_cm3": 1e+21, "conduction_bottom_at": "zone-boundary point k = (0.5, 0, −0.5)", "distance_to_the_next_conduction_band_eV": 0.14, "hole_mass_mₑ": 11, "hole_masses_by_direction_mₑ": {"along [110]": 4.1, "at 11° from [101]": 31, "at 14° from [1−1−1]": "over 50"}, "hole_density_of_states_mass_mₑ": 8.1, "effective_density_of_valence_states_at_300_K_per_cm3": 5.8e+20, "valence_top_at": "zone-boundary point k = (0, 0, 0.5)", "distance_to_the_next_valence_band_eV": 0.2}, "ground_state": {"method": "r²SCAN+rVV10", "program": "dft", "energy_above_hull_meV_per_atom": 241, "magnetic_order": "none"}, "notes_on_the_results": {"notes": ["The conduction band comes within 0.02 eV of its bottom at the zone-boundary point k = (0, 0, 0.5) too.", "Electrons, whose edge lies at the zone-boundary point k = (0.5, 0, −0.5): 15.0 mₑ at 13° from b, 33.0 at 16° from the normal to the ab plane and 95 at 14° from the normal to the bc plane, with a harmonic mean of 27.9. Their band comes within 0.02 eV of that edge at the zone-boundary point k = (0, 0, 0.5), where the gap counts as direct. Their density-of-states mass, with all bands and valleys, is 11.9 mₑ. At the edge's own wavevector, the next band lies 0.29 eV higher. Among the states within 0.1 eV of the edge, that vertical distance falls to about 0.14 eV.", "Holes, whose edge lies at the zone-boundary point k = (0, 0, 0.5): 4.09 mₑ along [110], 31.0 at 11° from [101] and 260 at 14° from [1−1−1], with a harmonic mean of 10.7. Their density-of-states mass, with all bands and valleys, is 8.11 mₑ. At the edge's own wavevector, the next band lies 0.35 eV lower. Among the states within 0.1 eV of the edge, that vertical distance falls to about 0.20 eV.", "The remaining notes are on the crystal's structure and ground state.", "Its volume ends 5% smaller than in the measured structure from which it began. The calculation leaves out thermal and zero-point expansion."], "on_the_method": {"known_error": "We have no test on crystals of molecules or on bands as narrow as its electrons' and holes', whose masses depend strongly on the functional, and whose real carriers often hop as small polarons."}}, "run_times": {"this_property": ["r²SCAN+rVV10 single point with band energies, 4 runs (78 atoms, 18 k-points): from 18 s (bands at 38 k-points) to 3.6 min (bands at 320 k-points) on 16 vCPUs, summing to 7.8 min.", "BoltzTraP2, band interpolation and Boltzmann transport (78 atoms, 6 bands, 246 irreducible k-points): 3 s on 4 vCPUs (AMD EPYC).", "Together these used 2.1 vCPU-hours."]}}